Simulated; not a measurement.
{"formula": "Mn2Pd3Pt", "space_group": "Cmmm", "property": "plasma frequency and Fermi velocity", "method": {"name": "r²SCAN", "program": "The DFT code and BoltzTraP2 26.3.1", "known_error": "In our tests on 28 metals, its plasma frequencies missed the measured ones by 13% in the median and were mostly too high, most of all in the magnets Fe and FeSn, at 1.7 and 2.6 times the measured."}, "notes": ["BoltzTraP2 interpolated the bands from 961 irreducible k-points. The sums over the Fermi surface are at 300 K, without spin–orbit coupling. The plasma frequency is Drude's, unscreened. All electrons are taken to have one mean free path λ, which isn't calculated. Correlations that make electrons heavier are left out.", "These are the figures of the magnetic order that is given, and can change much with that order.", "The remaining notes are on the crystal's structure and ground state.", "r²SCAN can give a metal moments that are too large, or that the real one lacks, and can choose the wrong order.", "r²SCAN's large moments on Mn made several metals' volumes over 5% too large in our tests."], "values": {"plasma_frequency_eV": 4.56, "rms_fermi_velocity_1e5_m_per_s": 5.91, "resistivity_times_mean_free_path_1e-16_ohm_m2": 14.8, "lowest_plasma_frequency_eV": 3.87, "highest_plasma_frequency_eV": 5.17, "resistivity_times_mean_free_path_along_best_axis_1e-16_ohm_m2": 12.1, "resistivity_times_mean_free_path_along_worst_axis_1e-16_ohm_m2": 20.6}, "structure": {"cell": {"a": 3.938, "b": 11.841, "c": 3.83}, "sites": [["Mn", "4i", 0, 0.3389, 0], ["Pd", "2c", 0.5, 0, 0.5], ["Pd", "4j", 0, 0.1695, 0.5], ["Pt", "2a", 0, 0, 0]], "relaxed_in": "r²SCAN", "starting_structure": "a calculated one from the Alexandria database"}, "ground_state": {"method": "r²SCAN", "program": "dft", "energy_above_hull_meV_per_atom": 27, "magnetic_order": "antiferromagnetic"}, "notes_on_the_results": {"notes": ["The plasma frequency is 5.17 eV along a, 4.56 along c and 3.87 along b, with a root mean square of 4.56. On their own k-mesh, these sums have 0.34 states per eV and atom at the Fermi level.", "The resistivity times λ is 12.1 × 10⁻¹⁶ Ω m² along a, 14.0 along c and 20.6 along b, with a harmonic mean of 14.8."]}, "run_times": {"this_property": ["r²SCAN single point with band energies, 6 runs (6 atoms, 972 k-points, spin-polarised): from 17 s (bands at 480 k-points) to 56 s (bands at 320 k-points) on 16 vCPUs, summing to 3.7 min.", "BoltzTraP2, band interpolation and Boltzmann transport, 3 runs (6 atoms, 8 bands): from 7 s (149 irreducible k-points) to 12 s (961 irreducible k-points) on 4 vCPUs (AMD EPYC), summing to 28 s.", "Together these used 62 vCPU-minutes."]}}